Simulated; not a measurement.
{"formula": "MgMnUO6", "space_group": "P4_2nm", "property": "orbital make-up of the electronic states", "method": {"name": "r²SCAN+U (U = 1.7 eV on Mn and 1 eV on uranium), with Löwdin's projections of the states", "program": "dft", "known_error": "We haven't tested it with a U on an f shell, and without a U another choice of orbitals often changes a share by 10 to 60% of itself, and typically moves a centre by 0.1 eV, or by 0.3 for an early metal's d and 0.7 for a metal's p."}, "notes": ["The DFT code projects the states on free atoms' orbitals, made orthogonal by Löwdin's method, and our own script averages over energy, so counts and shares are approximate.", "A shell's centre is the mean energy of the middle 80% of its filled states, over all its element's atoms, and its marks are the means around their 10% and 90% points. Its count includes its share of the bonds, so a formally empty shell has one too.", "What a shell has below the lowest energy that is counted, as in the 2s bands of N, O and F, is left out, so its count can be short.", "Energies are from the valence-band top, and states are counted down to −12 eV. A shell may have gaps between its marks, so its centre is a mean and needn't be a level. Weight in a distant band can pull a mark far out, and the centre too.", "The U lowers the filled states of the shell that it acts on and raises the empty ones, so these figures depend on its size.", "In reality the 5f states of U are much changed by spin–orbit coupling and by correlation, which are left out, so their figures are only a rough guide.", "The shares of the highest filled and the lowest empty state are means over any states that are degenerate with them. Those within 0.3 eV can differ, since a flatter band nearby can outweigh that state.", "The rest of the states lies in shells that aren't named, such as most elements' outer s, or in no orbital, as between the atoms. Most metals' empty p shells aren't projected on, so their neighbours' counts and shares take in part of that weight.", "The d shell of U is wide enough to take in part of the neighbours' states, so its weight in the filled states can be too high.", "The remaining notes are on the crystal's structure and ground state.", "In our tests on oxides, the gap in r²SCAN with a U missed measured ones by 0.5 eV on average, and was about as often too wide as too narrow.", "r²SCAN+U can choose the wrong magnetic order, or give one to a crystal that really has none."], "structure": {"cell": {"a": 4.702, "c": 9.292}, "sites": [["Mg", "2a", 0, 0, 0], ["Mn", "2a", 0, 0, 0.3298], ["U", "2a", 0, 0, 0.6653], ["O", "4c", 0.187, 0.187, 0.4863], ["O", "4c", 0.1863, 0.1863, 0.1756], ["O", "4c", 0.2096, 0.2096, 0.8297]], "relaxed_in": "r²SCAN+U (U = 1.7 eV on Mn and 1 eV on uranium)", "starting_structure": "a calculated one from the Alexandria database"}, "values": {"filled_shells": {"Mn 3d": {"electrons_per_atom": 4.7, "centre_eV": -3.97, "lower_mark_eV": -5.4, "upper_mark_eV": -1.3}, "U 6d": {"electrons_per_atom": 1.6, "centre_eV": -3.72, "lower_mark_eV": -5.3, "upper_mark_eV": -1.7}, "U 5f": {"electrons_per_atom": 2.4, "centre_eV": -2.07, "lower_mark_eV": -3.9, "upper_mark_eV": -0.7}, "O 2p": {"electrons_per_atom": 4.8, "centre_eV": -2.51, "lower_mark_eV": -4.8, "upper_mark_eV": -0.7}}, "shares_within_0.3_eV_of_the_valence_band_top_percent": {"O 2p": 90, "U 5f": 5, "Mn 3d": 1, "U 6d": 1, "the rest": 3}, "shares_within_0.3_eV_of_the_conduction_band_bottom_percent": {"Mn 3d": 38, "U 5f": 34, "O 2p": 20, "U 6d": 2, "the rest": 6}, "shares_of_the_highest_filled_state_percent": {"O 2p": 99}, "shares_of_the_lowest_empty_state_percent": {"U 5f": 42, "Mn 3d": 36, "O 2p": 16, "U 6d": 1, "the rest": 6}, "other_spins_edge_below_the_valence_band_top_eV": 0.05, "other_spins_edge_above_the_conduction_band_bottom_eV": 0.55, "top_and_bottom_have_opposite_spins": true}, "ground_state": {"method": "r²SCAN+U", "program": "dft", "energy_above_hull_meV_per_atom": 45, "magnetic_order": "ferromagnetic"}, "run_times": {"this_property": ["r²SCAN+U single point with density of states (18 atoms, 108 k-points, 864-point k-mesh for the density of states, spin-polarised): 42 s on 16 vCPUs (AMD EPYC)."]}}